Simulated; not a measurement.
{"formula": "ZnS", "space_group": "P6_3mc", "property": "orbital make-up of the electronic states", "method": {"name": "r²SCAN, with Löwdin's projections of the states", "program": "our DFT code", "known_error": "In our tests on 61 crystals, our DFT code and VASP agreed within 0.05 eV on a centre and 1 point on a share nine times in ten, but another choice of orbitals often changes a share by 10 to 60% of itself, and typically moves a centre by 0.1 eV, or by 0.3 for an early metal's d and 0.7 for a metal's p."}, "notes": ["Our DFT code projects the states on free atoms' orbitals, made orthogonal by Löwdin's method, and our own script averages over energy, so counts and shares are approximate.", "A shell's centre is the mean energy of the middle 80% of its filled states, over all its element's atoms, and its marks are the means around their 10% and 90% points. Its count includes its share of the bonds, so a formally empty shell has one too.", "In our tests against measurement (in arXiv:1505.05245 and arXiv:2007.11150), r²SCAN put the d states of Zn and Cd 1.6 to 3.2 eV too high.", "Energies are from the valence-band top, and states are counted down to −17 eV. A shell may have gaps between its marks, so its centre is a mean and needn't be a level. Weight in a distant band can pull a mark far out, and the centre too.", "The shares of the highest filled and the lowest empty state are means over any states that are degenerate with them. Those within 0.3 eV can differ, since a flatter band nearby can outweigh that state.", "The remaining notes are on the crystal's structure and ground state.", "The gap in r²SCAN is typically 20 to 30% too narrow, by our tests."], "caution": "Some of these results are doubtful; see the notes after them.", "values": {"filled_shells": {"Zn 3d": {"electrons_per_atom": 10.0, "centre_eV": -6.13, "lower_mark_eV": -6.5, "upper_mark_eV": -5.2}, "S 3p": {"electrons_per_atom": 5.2, "centre_eV": -2.63, "lower_mark_eV": -5.8, "upper_mark_eV": -0.9}}, "shares_within_0.3_eV_of_the_valence_band_top_percent": {"S 3p": 88, "Zn 3d": 10, "the rest": 2}, "shares_within_0.3_eV_of_the_conduction_band_bottom_percent": {"S 3p": 5, "the rest": 94}, "shares_of_the_highest_filled_state_percent": {"S 3p": 89, "Zn 3d": 10, "the rest": 1}, "shares_of_the_lowest_empty_state_percent": {"the rest": 100}}, "structure": {"cell": {"a": 3.809, "c": 18.688}, "sites": [["Zn", "2a", 0, 0, 0], ["Zn", "2b", "1/3", "2/3", 0.1668], ["Zn", "2b", "1/3", "2/3", 0.8332], ["S", "2a", 0, 0, 0.1251], ["S", "2b", "1/3", "2/3", 0.2916], ["S", "2b", "1/3", "2/3", 0.9581]], "relaxed_in": "r²SCAN", "starting_structure": "a calculated one from the Materials Project"}, "ground_state": {"method": "r²SCAN", "program": "our DFT code", "energy_above_hull_meV_per_atom": 0, "magnetic_order": "none"}, "notes_on_the_results": {"notes": ["The rest of the states lies in shells that aren't named, such as most elements' outer s, or in no orbital, as between the atoms. At the conduction-band bottom it is so large that the named shells are a poor description. Most metals' empty p shells aren't projected on, so their neighbours' counts and shares take in part of that weight."]}, "run_times": {"this_property": ["Our DFT code, r²SCAN single point with density of states (12 atoms, 192 k-points, 867-point k-mesh for the density of states): 12 s on 16 vCPUs (Intel Xeon)."]}}